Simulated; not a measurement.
{"formula": "PtIn6Ga2O8", "space_group": "Fm-3m", "property": "band gap under pressure", "method": {"name": "r²SCAN, from cells of slightly less and more volume with the shape and atoms relaxed, at 0 K", "program": "dft", "known_error": "In our tests of r²SCAN on nine mostly stiff crystals without moments, the gap's dE/d ln V was on average 1.0 eV from the measured one and its dE/dP 7 meV per GPa, though a soft crystal's error per GPa can be many times that."}, "notes": ["The slopes leave out spin–orbit coupling, which can change them.", "The remaining notes are on the crystal's structure and ground state.", "The gap of an oxide of Zn, Cd, In or tetravalent Sn in r²SCAN is often half the real one.", "With spin–orbit coupling a gap in r²SCAN is usually too narrow, so it needn't be nearer the real one than the gap without."], "values": {"gap_slope_with_pressure_meV_per_GPa": 22.9, "gap_slope_with_log_volume_eV": -3.3, "least_direct_gap_slope_with_log_volume_eV": -3.16, "hydrostatic_bulk_modulus_GPa": 144}, "structure": {"cell": {"a": 10.029}, "sites": [["Pt", "4a", 0, 0, 0], ["In", "24e", 0.2536, 0, 0], ["Ga", "8c", 0.25, 0.25, 0.25], ["O", "32f", 0.3587, 0.3587, 0.3587]], "relaxed_in": "r²SCAN", "starting_structure": "a calculated one from the Materials Project"}, "ground_state": {"method": "r²SCAN", "program": "dft", "energy_above_hull_meV_per_atom": 0, "band_gap_eV": 0.99, "band_gap_with_spin_orbit_eV": 0.88, "magnetic_order": "none"}, "notes_on_the_results": {"notes": ["With 2% less and more volume (steps of 0.02 in ln V), and the shape and atoms relaxed, the pressure changes by +3.03 and −2.75 GPa, which is a bulk modulus of 144 GPa.", "The r²SCAN gap changes by +66 meV when squeezed and by −66 meV when stretched, so dE/d ln V is −3.30 eV and dE/dP is 22.9 meV per GPa.", "The least direct gap changes by +64 meV when squeezed and by −63 meV when stretched, so its dE/d ln V is −3.16 eV and its dE/dP is 21.9 meV per GPa."]}, "run_times": {"this_property": ["r²SCAN relaxation in a fixed cell, 3 runs (17 atoms, 6×6×6 k-mesh): from 8 s (3 steps) to 25 s (4 steps) on 16 vCPUs (AMD EPYC), summing to 54 s.", "r²SCAN single point with band energies, 3 runs (17 atoms, bands at 8 k-points): from 7 s (4×4×4 k-mesh) to 9 s (5×5×5 k-mesh) on 4 vCPUs (AMD EPYC), summing to 25 s.", "Together these used 16 vCPU-minutes."]}}